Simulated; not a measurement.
{"film": "amorphous In–Ga oxide (In:Ga = 1:5)", "defect": "an oxygen vacancy", "method": "Plane-wave PAW DFT in VASP 6.6.1, with the potentials In_d, Ga_d_GW, Zn, O and H, at 450 eV, in a periodic amorphous cell of about 72 metal atoms, made self-consistent at the one k-point (¼, ¼, ¼). Each run begins with a rough one in PBEsol, which in a charged cell gives a BRMIX warning, as it starts from neutral atoms. Every run is a single point at a structure that r²SCAN relaxed in our DFT code, in a cell that a learned potential had quenched. A defect's structure is a minimum from a search about one site. It needn't be the lowest there, nor its charge the stable one. The cell has one defect for about 100 O, and a uniform background cancels any charge. Its O are matched to the perfect film's by the least movement, which also names any vacant site, and a distance from the defect is from the nearest of that site and its H. The O K edge is the absorption of X-rays by one O's 1s electron, in the dipole approximation, as the mean of three polarisations. The cell is made self-consistent, without spin, with a whole 1s electron or half of one taken from that O and from the cell, in the meta-GGA r²SCAN or LAK. With that density held, the empty levels are found at four special k-points. A line's energy is its level, plus the cost in total energy of the whole hole in the same functional, plus one constant for each method, which puts crystalline ZnO's highest peak at 537.6 eV, the median of seven published spectra, which span 1.1 eV. Lines are Gaussians, 1 eV wide at half height, and there are no vibrations or excitations of a second electron. Everything is for 528 to 548 eV. The edge is where the cross-section first reaches 0.25 Mb, the mean energy is weighted by it, and a peak is a maximum that stands out by 3% of the highest. An initial-state shift is the depth of r²SCAN's 1s level with no hole, less the mean in the perfect cell. For that, the levels of the half of the atoms that lie furthest from the defect are aligned with the perfect cell's. The O is the hydroxyl's, or at a vacancy the one within 4 Å whose level the vacancy changes most, up or down. It's compared with the O at the same site of the perfect film. A film's spectrum would be the mean over all its O. The initial-state shifts aren't corrected for the charged defect's periodic images or background. In, Ga and Zn count as bonded to O within 2.65, 2.35 and 2.5 Å, and to H within 2.45, 2.2 and 2.25, and H to O within 1.3.", "film's_making": "The film is modelled by 8 cubic, periodic and stoichiometric cells of 180 atoms, with no surface and no hydrogen of their own. A learned potential cooled each from a melt, at 10 K/ps from 1,900 to 700 K, at no pressure. r²SCAN relaxed the cells to zero pressure, though a cube keeps a shear stress of about 1 GPa, and aged them: it put a vacancy (neutral, and +2) or a proton at each O, or a hydride beside each metal atom, relaxed, undid that and relaxed again, and kept any form that was over 0.04 eV lower with no O–O or metal–metal bond. A wider search can still find lower ones. A sputtered or ALD film isn't made so, and its structure may differ.", "known_errors": "At three sites in r²SCAN with a whole hole, a 3×3×3 mesh in place of the four k-points changed the cross-section by 1% on average, and moved the edge and peaks by at most 0.1 eV, though a faint peak can come or go. No larger cell was tried, and no second code has repeated a spectrum.", "lab_check": "Six measured peaks of crystalline β-Ga₂O₃, In₂O₃ and Mg(OH)₂ were compared with our nearest ones. On the scale that we had fixed beforehand, from the highest peaks of ZnO and MgO, r²SCAN's with a whole hole were 1.0 eV off on average, or 30% of the peaks' spacing, which misses our bar of 15%. That matched different peaks of MgO, so after seeing the spectra we set the scale here on ZnO alone. On it the miss is 0.5 eV (15%) with a whole hole in either functional, which is no fresh test. Half a hole does as well on the oxides, but gives no separate first peak in the hydroxide. The heights weren't checked, and we found no measured spectrum of a film like these or of a defect.", "series": "O K edges: oxygen vacancies in amorphous In–Ga oxide (In:Ga = 1:5)", "cell": {"name": "cell 6, site 101", "atoms_with_no_defect": "In12 Ga60 O108", "side_Å": 13.13, "film's_density_g/cm³": 5.5}, "charge": "+2", "metals_about_the_vacant_site_in_the_perfect_film": "InGa2", "atoms_within_4_Å_of_the_defect_or_described_below,_by_their_numbers_in_this_cell,_xyz_in_Å": "the vacant site: 0.00 0.00 0.00; O 142: -1.10 -0.11 -0.94; Ga 22: -1.48 -0.11 0.91; Ga 24: -0.11 0.91 -2.10; O 98: 1.60 -1.60 0.50; O 88: -0.36 -1.09 2.07; In 5: 1.97 0.16 1.57; O 86: 0.61 1.81 1.67; O 132: -0.05 2.62 -1.37; Ga 39: 0.33 -2.67 1.36; O 128: 2.81 1.27 -0.03; O 108: 1.50 0.38 -2.68; O 164: -2.96 -1.15 0.46; O 130: -2.40 1.28 1.70; Ga 34: 0.24 3.18 0.41; Ga 57: -2.50 -1.69 -1.28; O 104: -0.40 -3.52 -0.11; Ga 26: 3.04 0.64 -1.74; O 175: -1.15 -2.24 -2.64; Ga 23: 2.86 -2.32 -0.63; Ga 48: 0.03 -3.46 -1.89; O 141: 1.45 0.15 3.69", "about_this_form": ["A wider search in r²SCAN has since found a lower form at this site and charge."], "O": "atom 142", "is": "the most changed O within 4 Å", "neighbours_(and_how_many_O_each_metal_has)": "Ga at 1.83 Å (4 O), Ga at 1.89 Å (4 O), Ga at 2.14 Å (5 O)", "from_the_defect_Å": 1.45, "in_the_perfect_film": "Ga at 1.81 Å (4 O), Ga at 1.86 Å (4 O), Ga at 2.11 Å (5 O)", "moved_from_there_Å": 1.35, "initial-state_shift_in_r²SCAN_eV": 0.14, "of_which_the_change_from_the_perfect_film_eV": 0.6, "absorption_in_the_perfect_film": {"cross-section_in_Mb_at_every_0.5_eV_from_528_eV": {"r²SCAN, whole hole": "0.00 0.00 0.00 0.00 0.00 0.00 0.01 0.03 0.09 0.22 0.46 0.83 1.09 1.09 1.05 0.97 0.74 0.56 0.54 0.58 0.61 0.66 0.78 0.88 0.87 0.68 0.55 0.51 0.47 0.42 0.39 0.39 0.41 0.45 0.46 0.45 0.44 0.42 0.42 0.40 0.35", "r²SCAN, half a hole": "0.00 0.00 0.00 0.00 0.00 0.01 0.02 0.05 0.11 0.20 0.36 0.59 0.86 0.98 1.02 1.14 1.01 0.75 0.65 0.65 0.66 0.73 0.84 0.99 1.06 0.93 0.78 0.68 0.61 0.54 0.48 0.47 0.51 0.54 0.55 0.54 0.52 0.52 0.51 0.45 0.40", "LAK, whole hole": "0.00 0.00 0.00 0.00 0.00 0.00 0.01 0.04 0.10 0.24 0.49 0.85 1.06 1.07 1.02 0.89 0.67 0.52 0.53 0.58 0.58 0.62 0.73 0.84 0.84 0.67 0.53 0.49 0.46 0.41 0.39 0.39 0.40 0.45 0.46 0.45 0.44 0.42 0.41 0.38 0.34"}, "peaks_in_eV_(and_Mb)": {"r²SCAN, whole hole": "534.2 (1.11), 539.7 (0.90), 544.8 (0.46)", "r²SCAN, half a hole": "535.5 (1.15), 539.9 (1.06), 545.1 (0.55)", "LAK, whole hole": "534.2 (1.08), 539.7 (0.87), 544.8 (0.46)"}, "edge_eV": {"r²SCAN, whole hole": 532.59, "r²SCAN, half a hole": 532.68, "LAK, whole hole": 532.53}, "mean_energy_eV": {"r²SCAN, whole hole": 539.09, "r²SCAN, half a hole": 539.5, "LAK, whole hole": 539.09}}, "absorption_with_the_defect": {"cross-section_in_Mb_at_every_0.5_eV_from_528_eV": {"r²SCAN, whole hole": "0.00 0.00 0.00 0.00 0.00 0.00 0.02 0.09 0.22 0.45 0.77 1.19 1.39 1.10 0.76 0.75 0.74 0.68 0.62 0.56 0.55 0.54 0.54 0.58 0.60 0.54 0.46 0.43 0.42 0.39 0.34 0.32 0.34 0.37 0.37 0.44 0.52 0.55 0.50 0.43 0.44", "r²SCAN, half a hole": "0.00 0.00 0.00 0.00 0.00 0.01 0.04 0.09 0.19 0.30 0.49 0.86 1.32 1.41 1.14 0.94 0.89 0.85 0.75 0.72 0.71 0.67 0.65 0.72 0.74 0.67 0.59 0.57 0.55 0.47 0.41 0.40 0.41 0.40 0.43 0.52 0.59 0.59 0.53 0.52 0.51", "LAK, whole hole": "0.00 0.00 0.00 0.00 0.00 0.00 0.03 0.10 0.24 0.49 0.82 1.20 1.33 1.05 0.79 0.78 0.73 0.64 0.56 0.52 0.52 0.51 0.50 0.53 0.55 0.51 0.45 0.42 0.41 0.39 0.35 0.32 0.34 0.36 0.37 0.42 0.52 0.54 0.49 0.43 0.43"}, "peaks_in_eV_(and_Mb)": {"r²SCAN, whole hole": "533.9 (1.39), 539.9 (0.60), 546.4 (0.55)", "r²SCAN, half a hole": "534.3 (1.44), 539.8 (0.75), 546.2 (0.60)", "LAK, whole hole": "533.9 (1.34), 539.9 (0.55), 546.4 (0.55)"}, "edge_eV": {"r²SCAN, whole hole": 532.09, "r²SCAN, half a hole": 532.28, "LAK, whole hole": 532.02}, "mean_energy_eV": {"r²SCAN, whole hole": 538.71, "r²SCAN, half a hole": 539.01, "LAK, whole hole": 538.66}}, "change_from_the_perfect_film_eV": {"edge": {"r²SCAN, whole hole": -0.5, "r²SCAN, half a hole": -0.4, "LAK, whole hole": -0.51}, "mean energy": {"r²SCAN, whole hole": -0.38, "r²SCAN, half a hole": -0.49, "LAK, whole hole": -0.42}}, "run_times": ["r²SCAN ground state, with core levels and field gradients, in VASP, 2 runs (179 to 180 atoms): 471 to 748 s each on 16 vCPUs (AMD EPYC, Intel Xeon).", "r²SCAN single point with a core hole, and its absorption at that density, in VASP, 2 runs (179 to 180 atoms): 2,592 to 2,666 s each on 16 vCPUs (Intel Xeon).", "r²SCAN single point with half a core hole, and its absorption at that density, in VASP, 2 runs (179 to 180 atoms): 2,562 to 3,041 s each on 16 vCPUs (AMD EPYC).", "LAK single point with a core hole, and its absorption at that density, in VASP, 2 runs (179 to 180 atoms): 1,960 to 2,817 s each on 16 vCPUs (AMD EPYC, Intel Xeon).", "LAK ground state, with core levels and field gradients, in VASP, 2 runs (179 to 180 atoms): 712 to 1,404 s each on 16 vCPUs (Intel Xeon)."]}